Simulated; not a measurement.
{"property": "core-level binding energies and their shifts (XPS)", "molecule": "Hnacnac", "molecule_name": "N,N'-dimethyl-2,4-pentanediimine (enamine)", "structure_from": "One conformer of a single free molecule, which r²SCAN+rVV10 in our DFT code relaxed from the learned potential OrbMol's. Some such vapours are largely dimers, and some of these compounds may never have been made.", "definition": "A binding energy is the energy that takes one electron out of that atom's core shell, with the other electrons relaxed and the nuclei held, as in the main line of an X-ray photoelectron spectrum (XPS). It counts from the vacuum level. A shift is this line less the other, so that a positive one is a higher binding energy. Its initial-state part is the change in the depth of the shell's Kohn–Sham level without a hole, and its final-state part is the rest, which is negative where the hole is better screened. Satellites, multiplets and vibrations are left out.", "method": "Plane-wave PAW DFT in VASP 6.6.1, in r²SCAN, HSE06, RPBE and PBEsol, all on that one structure, with a cutoff of 450 eV, real-space projectors, Gaussian smearing of 0.05 eV and a cube 17 Å wide, with the Coulomb kernel cut off. The PAW files are C, N_GW and H. Each energy is the difference of two self-consistent total energies, with and without the hole (ΔSCF). The hole is spherical and has no spin, and the rest of the core is frozen. The runs have no spin. The electron leaves the molecule. With a hole the bands' fillings are held, with few or no empty bands, so VASP's warnings of too few bands and of their order are expected. The energy is minimised until a step gains under 3 meV, or for at most 40 steps (twice, if those still gain over 30), in PBEsol from the ground state's orbitals, and then in each other functional from the last one's. That aims at the state which grows out of the ground state, though where the hole pulls an empty level down, electrons can drift into it. Charges are Bader's, from critic2, and count the hole's own. They're only a rough guide to a shift, since a hole makes its atom's basin swell, and the border between two atoms of one element moves easily.", "scale": "The calculation gives only differences, so each functional is made to match one measured line of each element, which no shift depends on: C 1s at 290.84 eV in CH4 gas (as given by Wang and Chong, 2025); N 1s at 405.52 eV in NH3 gas (as given by Jana and Herbert, 2023).", "known_errors": "Our lab check was on free molecules. r²SCAN missed 90 measured shifts between two gases or two atoms of one by 0.14 eV on average, or 7% of their mean size (HSE06 by 0.16 eV, RPBE by 0.21 eV and PBEsol by 0.17 eV), and by 0.8 at most, and had the right sign in 86 of the 86 of 0.2 eV or more. That met our own marks. On the molecules by which we chose the PAW files, r²SCAN's shifts differed on average from those of all-electron PySCF, whose whole core relaxes, by 0.05 eV for C (1%; 10 molecules; 0.03 eV in the final-state part alone) and 0.04 eV for N (1%; 8 molecules; 0.02 eV in the final-state part alone). A line also depends on its structure: bonds 0.02 Å shorter moved one molecule's Hf 4f by 0.22 eV.", "lines": [{"line": "C 1s", "atom": "C1", "which_is": "C bonded to 3 H and N", "atoms_like_it_with_itself": 1, "bond_lengths_ang": {"H": [1.09, 1.1, 1.1], "N": [1.45]}, "binding_energy_eV": {"r²SCAN": 290.64, "HSE06": 290.67, "RPBE": 290.58, "PBEsol": 290.67}, "shifts": [{"from": "free CH4's C bonded to 4 H", "eV": {"r²SCAN": -0.2, "HSE06": -0.17, "RPBE": -0.26, "PBEsol": -0.17}, "initial-state_part_in_r²SCAN_eV": 0.66, "final-state_part_in_r²SCAN_eV": -0.86}], "in_r²SCAN": {"bader_charge_without_and_with_the_hole_e": [0.38, -0.77]}}, {"line": "N 1s", "atom": "N2", "which_is": "N bonded to 2 C", "atoms_like_it_with_itself": 1, "bond_lengths_ang": {"C": [1.3, 1.45]}, "hydrogen_bonds": ["accepted from N, 1.76 Å from the H"], "binding_energy_eV": {"r²SCAN": 402.73, "HSE06": 402.78, "RPBE": 402.68, "PBEsol": 402.9}, "shifts": [{"from": "free NH3's N bonded to 3 H", "eV": {"r²SCAN": -2.79, "HSE06": -2.74, "RPBE": -2.84, "PBEsol": -2.61}, "initial-state_part_in_r²SCAN_eV": -0.51, "final-state_part_in_r²SCAN_eV": -2.28}], "in_r²SCAN": {"bader_charge_without_and_with_the_hole_e": [-1.27, -1.2]}}, {"line": "C 1s", "atom": "C3", "which_is": "C bonded to N and 2 C", "atoms_like_it_with_itself": 1, "bond_lengths_ang": {"N": [1.3], "C": [1.43, 1.51]}, "binding_energy_eV": {"r²SCAN": 290.73, "HSE06": 290.9, "RPBE": 290.56, "PBEsol": 290.76}, "shifts": [{"from": "free CH4's C bonded to 4 H", "eV": {"r²SCAN": -0.11, "HSE06": 0.06, "RPBE": -0.28, "PBEsol": -0.08}, "initial-state_part_in_r²SCAN_eV": 1.34, "final-state_part_in_r²SCAN_eV": -1.45}], "in_r²SCAN": {"bader_charge_without_and_with_the_hole_e": [0.69, -0.63]}}, {"line": "C 1s", "atom": "C4", "which_is": "C bonded to 3 H and C", "atoms_like_it_with_itself": 1, "bond_lengths_ang": {"H": [1.09, 1.09, 1.09], "C": [1.51]}, "binding_energy_eV": {"r²SCAN": 290.25, "HSE06": 290.3, "RPBE": 290.17, "PBEsol": 290.26}, "shifts": [{"from": "free CH4's C bonded to 4 H", "eV": {"r²SCAN": -0.59, "HSE06": -0.54, "RPBE": -0.67, "PBEsol": -0.58}, "initial-state_part_in_r²SCAN_eV": 0.24, "final-state_part_in_r²SCAN_eV": -0.83}], "in_r²SCAN": {"bader_charge_without_and_with_the_hole_e": [0.0, -1.12]}}, {"line": "C 1s", "atom": "C5", "which_is": "C bonded to H and 2 C", "atoms_like_it_with_itself": 1, "bond_lengths_ang": {"H": [1.08], "C": [1.38, 1.43]}, "binding_energy_eV": {"r²SCAN": 288.93, "HSE06": 288.93, "RPBE": 288.86, "PBEsol": 289.03}, "shifts": [{"from": "free CH4's C bonded to 4 H", "eV": {"r²SCAN": -1.91, "HSE06": -1.91, "RPBE": -1.98, "PBEsol": -1.81}, "initial-state_part_in_r²SCAN_eV": -0.35, "final-state_part_in_r²SCAN_eV": -1.56}], "in_r²SCAN": {"bader_charge_without_and_with_the_hole_e": [0.07, -1.27]}}, {"line": "C 1s", "atom": "C6", "which_is": "C bonded to N and 2 C", "atoms_like_it_with_itself": 1, "bond_lengths_ang": {"N": [1.34], "C": [1.38, 1.5]}, "binding_energy_eV": {"r²SCAN": 291.04, "HSE06": 291.17, "RPBE": 290.86, "PBEsol": 291.06}, "shifts": [{"from": "free CH4's C bonded to 4 H", "eV": {"r²SCAN": 0.2, "HSE06": 0.33, "RPBE": 0.02, "PBEsol": 0.22}, "initial-state_part_in_r²SCAN_eV": 1.74, "final-state_part_in_r²SCAN_eV": -1.54}], "in_r²SCAN": {"bader_charge_without_and_with_the_hole_e": [0.41, -0.72]}}, {"line": "C 1s", "atom": "C7", "which_is": "C bonded to 3 H and C", "atoms_like_it_with_itself": 1, "bond_lengths_ang": {"H": [1.09, 1.09, 1.09], "C": [1.5]}, "binding_energy_eV": {"r²SCAN": 290.7, "HSE06": 290.73, "RPBE": 290.62, "PBEsol": 290.69}, "shifts": [{"from": "free CH4's C bonded to 4 H", "eV": {"r²SCAN": -0.14, "HSE06": -0.11, "RPBE": -0.22, "PBEsol": -0.15}, "initial-state_part_in_r²SCAN_eV": 0.62, "final-state_part_in_r²SCAN_eV": -0.76}], "in_r²SCAN": {"bader_charge_without_and_with_the_hole_e": [-0.02, -1.15]}}, {"line": "N 1s", "atom": "N8", "which_is": "N bonded to H and 2 C", "atoms_like_it_with_itself": 1, "bond_lengths_ang": {"H": [1.04], "C": [1.34, 1.44]}, "hydrogen_bonds": ["donated to N, 1.76 Å from the H"], "binding_energy_eV": {"r²SCAN": 404.39, "HSE06": 404.39, "RPBE": 404.3, "PBEsol": 404.46}, "shifts": [{"from": "free NH3's N bonded to 3 H", "eV": {"r²SCAN": -1.13, "HSE06": -1.13, "RPBE": -1.22, "PBEsol": -1.06}, "initial-state_part_in_r²SCAN_eV": 0.74, "final-state_part_in_r²SCAN_eV": -1.87}], "in_r²SCAN": {"bader_charge_without_and_with_the_hole_e": [-1.36, -1.26]}}, {"line": "C 1s", "atom": "C9", "which_is": "C bonded to 3 H and N", "atoms_like_it_with_itself": 1, "bond_lengths_ang": {"H": [1.09, 1.09, 1.09], "N": [1.44]}, "binding_energy_eV": {"r²SCAN": 291.58, "HSE06": 291.59, "RPBE": 291.49, "PBEsol": 291.55}, "shifts": [{"from": "free CH4's C bonded to 4 H", "eV": {"r²SCAN": 0.74, "HSE06": 0.75, "RPBE": 0.65, "PBEsol": 0.71}, "initial-state_part_in_r²SCAN_eV": 1.43, "final-state_part_in_r²SCAN_eV": -0.69}], "in_r²SCAN": {"bader_charge_without_and_with_the_hole_e": [0.4, -0.74]}}], "agreement_of_the_functionals": {"shifts_whose_sign_they_agree_on": 7, "shifts_whose_sign_they_disagree_on": 0, "other_shifts_within_0.1_eV_of_zero_in_one_or_more": 2, "their_mean_span": "0.18 eV, or 21% of the shifts' mean size"}, "structure": {"about": "In Å. The atoms with lines are numbered.", "atoms": ["C1 0.00 0.00 0.00", "N2 -1.22 -0.37 -0.69", "C3 -1.52 -1.63 -0.81", "C4 -0.63 -2.71 -0.24", "C5 -2.71 -2.04 -1.48", "C6 -3.62 -1.19 -2.05", "C7 -4.85 -1.70 -2.73", "N8 -3.44 0.14 -2.01", "C9 -4.33 1.12 -2.57", "H 0.10 1.09 0.01", "H 0.90 -0.41 -0.48", "H 0.01 -0.34 1.04", "H -1.04 -3.70 -0.44", "H 0.37 -2.66 -0.67", "H -0.51 -2.59 0.84", "H -2.91 -3.10 -1.55", "H -4.87 -1.39 -3.78", "H -4.88 -2.79 -2.69", "H -5.75 -1.31 -2.27", "H -2.57 0.41 -1.52", "H -4.45 1.00 -3.66", "H -5.33 1.09 -2.12", "H -3.92 2.11 -2.39"]}, "run_times": ["the ground state of a molecule in VASP, in PBEsol and then RPBE and then r²SCAN and then HSE06 (23 atoms): 214 s on 16 vCPUs (AMD EPYC).", "a core hole of a molecule in VASP, in PBEsol and then RPBE and then r²SCAN and then HSE06, 9 runs (23 atoms): 154 to 340 s each on 16 vCPUs (AMD EPYC, Intel Xeon)."]}